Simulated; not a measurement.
{"formula": "CaH2", "space_group": "Pnma", "property": "relaxed structure and ground state", "method": {"name": "r²SCANh", "program": "dft", "in_general": "The crystal is relaxed with density functional theory in a plane-wave PAW code, using r²SCANh, a hybrid of r²SCAN with a tenth of exact exchange, with spin. DFT starts from a learned potential's guess (PET-MAD or PET-OMat) where that lies near the starting structure, and from the starting structure too where the guess goes far. A few collinear magnetic orders are tried wherever a moment survives, and the relaxation keeps the starting symmetry unless such an order lowers it. All this is at 0 K, for perfectly ordered crystals, without zero-point energy, spin–orbit coupling, a Hubbard U or long-range dispersion forces. Here r²SCAN relaxes each crystal first and searches its magnetic orders. r²SCANh then relaxes it again on a coarser k-mesh, and its energy is corrected to the usual mesh by the change that r²SCAN shows between the two. That leaves an error of about 2 meV per atom in an insulator, and up to 20 in a metal. Where both functionals give a crystal no moments and a gap of over 0.15 eV, and r²SCAN shows that the coarser mesh displaces its structure, that is corrected in the same way."}, "values": {"volume_Å3_per_atom": 11.79, "density_g_per_cm3": 1.98, "formation_energy_eV_per_atom": -0.682, "band_gap_eV": 4.15, "least_direct_gap_eV": 4.91, "magnetic_order": "none"}, "structure": {"cell": {"a": 5.888, "b": 3.555, "c": 6.759}, "sites": [["Ca", "4c", 0.2392, 0.25, 0.1111], ["H", "4c", 0.3557, 0.25, 0.4278], ["H", "4c", 0.4737, 0.25, 0.8238]], "relaxed_in": "r²SCANh", "starting_structure": "a measured one from the Crystallography Open Database", "before_relaxation": {"space_group": "Pnma", "cell": {"a": 5.97, "b": 3.602, "c": 6.834}, "sites": [["Ca", "4c", 0.2396, 0.25, 0.1099], ["H", "4c", 0.362, 0.25, 0.428], ["H", "4c", 0.471, 0.25, 0.828]]}}, "measured": ["Measured at 150 K: a = 5.970 Å, b = 3.602 Å and c = 6.834 Å (Lang et al., Journal of the American Chemical Society, 2010; COD 4103660). The relaxed volume is 3.7% smaller. In the measured cell, the relaxed fractional coordinates put every atom within 0.04 Å of its measured place."], "notes_on_the_results": {"notes": ["Relaxed CaH₂: space group Pnma, 12 atoms in the primitive cell, 11.79 Å³ per atom, 1.98 g/cm³", "Neighbours: Ca has 9 H at 2.24 to 2.61 Å. H1 has 4 Ca (2 at 2.24, 1 at 2.25 and 1 at 2.27 Å). H2 has 5 Ca (1 at 2.38, 2 at 2.49 and 2 at 2.61 Å). The shortest Ca–Ca distance is 3.49 Å.", "Formation energy: −0.682 eV per atom, from fcc Ca (space group Fm-3m) and H₂ molecules.", "Magnetism: no moments.", "r²SCAN had relaxed the crystal to 11.79 Å³ per atom.", "Band gap (r²SCANh): 4.15 eV, indirect, from a point near k = (0.33, 0, 0) to a point near k = (0.43, 0.38, 0). The least direct gap is 4.91 eV, at a point near k = (0.22, 0, 0.33). On this structure r²SCAN's gap is 3.51 eV, and its least direct gap is 4.22 eV. Here k is in the reciprocal axes of the conventional cell."]}, "run_times": {"this_calculation": ["r²SCAN single point, 3 runs (12 atoms): from 6 s (45 k-points) to 9 s (280 k-points) on 4 vCPUs, summing to 22 s.", "r²SCAN relaxation (12 atoms, 60 k-points, 5 steps): 10 s on 4 vCPUs (AMD EPYC).", "r²SCANh relaxation (12 atoms, 45 k-points, 2 steps): 12 s on 16 vCPUs (AMD EPYC).", "r²SCAN single point with band energies, 3 runs (12 atoms, 60 k-points): from 5 s (bands at 27 k-points) to 10 s (bands at 100 k-points) on 4 vCPUs (AMD EPYC), summing to 21 s.", "r²SCANh single point with band energies (12 atoms, 54 k-points, bands at 5 k-points): 12 s on 16 vCPUs (Intel Xeon).", "Together these used 9.9 vCPU-minutes."]}}